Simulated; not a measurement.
{"formula": "NbMnB2", "space_group": "Pnma", "property": "electric field gradients and quadrupole couplings", "method": {"name": "r²SCAN", "program": "dft", "known_error": "In our tests on 74 crystals, none a known magnet or with a U, 83 quadrupole couplings lay typically 10% from the measured ones, but small ones can be far off, and in four salts with nearly degenerate d orbitals Fe's Mössbauer splittings were mostly 1.6 to 3 times too large."}, "notes": ["The gradients are for atoms at rest. Vzz is the tensor's principal value of largest size. A coupling is the size of eQVzz/h, for the isotope's tabulated quadrupole moment Q (Stone, IAEA, INDC(NDS)-0833, 2021). A site's number counts its element's sites in the structure's order.", "The gradients are those of the magnetic state, whose order, uneven filling of the orbitals or slight distortion can give a site a gradient or an asymmetry that the structure's symmetry forbids. Where it makes a site's atoms differ, the largest is given. An NQR line leaves out the hyperfine field of that order, which would split it.", "The remaining notes are on the crystal's structure and ground state.", "r²SCAN can give a metal moments that are too large, or that the real one lacks, and can choose the wrong order."], "caution": "Some of these results are doubtful; see the notes after them.", "values": {"sites": {"Nb": {"Vzz_1e21_V_per_m2": 5.09, "asymmetry": 0.43, "isotope": "93Nb", "quadrupole_coupling_size_MHz": 39.4, "highest_NQR_line_MHz": 6.46}, "Mn": {"Vzz_1e21_V_per_m2": -2.73, "asymmetry": 0.85, "isotope": "55Mn", "quadrupole_coupling_size_MHz": 21.8, "highest_NQR_line_MHz": 5.9}, "B1": {"Vzz_1e21_V_per_m2": -0.63, "asymmetry": 0.54, "Vzz_axis": "at 61° to its shortest bond (to B)", "isotope": "11B", "quadrupole_coupling_size_MHz": 0.615, "highest_NQR_line_MHz": 0.322}, "B2": {"Vzz_1e21_V_per_m2": 0.35, "asymmetry": 0.36, "Vzz_axis": "at 70° to its shortest bond (to B)", "isotope": "11B", "quadrupole_coupling_size_MHz": 0.339, "highest_NQR_line_MHz": 0.173}}}, "structure": {"cell": {"a": 6.169, "b": 3.076, "c": 8.318}, "sites": [["Nb", "4c", 0.1351, 0.25, 0.131], ["Mn", "4c", 0.4903, 0.25, 0.8921], ["B", "4c", 0.1634, 0.25, 0.8286], ["B", "4c", 0.2437, 0.25, 0.4214]], "relaxed_in": "r²SCAN", "starting_structure": "a guess, made by putting other elements into another crystal's structure, and relaxing or resizing it with learned potentials"}, "ground_state": {"method": "r²SCAN", "program": "dft", "energy_above_hull_meV_per_atom": 88, "magnetic_order": "antiferromagnetic"}, "notes_on_the_results": {"notes": ["By Löwdin's projections, B1's p orbital along the axis of Vzz holds 0.96 electrons, and the two across it 0.86 each on average; B2's p orbital along the axis of Vzz holds 0.90 electrons, and the two across it 0.90 each on average. These counts move charge from anions to cations, so they compare only between sites with like neighbours, and to about 0.03 electron. In our tests an imbalance of under 0.2 electron followed the gradient poorly.", "At Nb and Mn, a coarser mesh of k-points may change the gradient by up to a quarter, or by 0.04 × 10²¹ V/m² where it is small.", "Where the asymmetry is near 1, Vzz's sign and axis say little."]}, "run_times": {"this_property": ["r²SCAN single point with electric field gradients, 2 runs (16 atoms, spin-polarised): 44 s (560 k-points) and 92 s (1,200 k-points) on 16 vCPUs (AMD EPYC).", "r²SCAN single point (16 atoms, 560 k-points, spin-polarised): 61 s on 16 vCPUs (AMD EPYC).", "Together these used 53 vCPU-minutes."]}}